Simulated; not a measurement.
{"formula": "Sr6TeSe3S2", "space_group": "C2/m", "property": "Seebeck coefficient against doping and temperature", "of": {"carriers": "holes"}, "method": {"name": "Boltzmann equation at a constant relaxation time, on HSE06's bands with spin–orbit coupling, as our own script fitted them to its levels and r²SCAN's", "program": "The DFT code and BoltzTraP2 26.3.1", "known_error": "In our only tests with gaps over 1 eV in r²SCAN, on three oxides and TiCoSb, whose gaps reach 2.2 eV, it fell short of all 14 measured coefficients, typically by a third. Our checks add no k-points between the lines that a note describes, so a value can occasionally be off by several times what they show, above all where many bands cross near an edge, as in a supercell."}, "notes": ["Each mass is that of one parabolic band with as many holes and the same conductivity or Seebeck coefficient.", "The values without an axis are for grains of all orientations side by side. In so low a symmetry the axes are the conductivity's principal ones, which are found anew at each doping and temperature.", "While one sign of carrier conducts, the coefficient depends on how the relaxation time changes with energy, and not on its length. The second set of values has scattering in proportion to the density of states, which in doped crystals missed measurements by more, nearly always falling short, and sometimes had the wrong sign.", "The highest power factor is sought among the dopings of 10¹⁷ to 10²¹ per cm³ that give the coefficient the carriers' own sign, and leave the Fermi level within 0.5 eV of the gap.", "Doping only moves the Fermi level in the static crystal's bands, which is crude at 10²¹ per cm³. Phonon drag and polarons are left out, and whether the crystal can be so doped or so heated isn't calculated.", "The remaining notes are on the crystal's structure and ground state.", "The gap in r²SCAN+rVV10 is typically 20 to 30% too narrow, by our tests.", "With spin–orbit coupling a gap in r²SCAN+rVV10 is usually too narrow, so it needn't be nearer the real one than the gap without."], "structure": {"cell": {"a": 19.232, "b": 4.412, "c": 8.846, "beta": 103.22}, "sites": [["Sr", "4i", 0.1696, 0, 0.5786], ["Sr", "4i", 0.1718, 0, 0.0929], ["Sr", "4i", 0.4969, 0, 0.736], ["Te", "2a", 0, 0, 0], ["Se", "2c", 0, 0, 0.5], ["Se", "4i", 0.3346, 0, 0.1693], ["S", "4i", 0.3317, 0, 0.663]], "relaxed_in": "r²SCAN+rVV10", "starting_structure": "a calculated one from the Alexandria database"}, "values": {"net_doping_per_cm3": [1e+18, 1e+19, 1e+20, 1e+21], "seebeck_coefficient_microvolt_per_K": {"300 K": [437, 246, 98, 25], "600 K": [544, 348, 169, 50], "900 K": [605, 408, 220, 74]}, "seebeck_coefficient_with_scattering_by_density_of_states_microvolt_per_K": {"300 K": [368, 179, 47, 2], "600 K": [468, 273, 101, 8], "900 K": [529, 332, 147, 19]}, "seebeck_coefficient_by_axis_microvolt_per_K": {"best conducting": {"300 K": [440, 250, 100, 25], "600 K": [544, 348, 168, 48], "900 K": [603, 406, 217, 70]}, "second": {"300 K": [437, 246, 98, 14], "600 K": [540, 344, 162, 40], "900 K": [594, 396, 206, 72]}, "third": {"300 K": [417, 226, 83, 40], "600 K": [550, 357, 199, 71], "900 K": [650, 454, 274, 91]}}, "conductivity_over_relaxation_time_1e18_per_ohm_m_s": {"300 K": [0.05, 0.49, 4.1, 22], "600 K": [0.04, 0.4, 3.6, 21], "900 K": [0.033, 0.33, 3.0, 19]}, "conductivity_over_relaxation_time_by_axis_1e18_per_ohm_m_s": {"best conducting": {"300 K": [0.092, 0.9, 7.8, 39], "600 K": [0.075, 0.74, 6.7, 37], "900 K": [0.061, 0.61, 5.6, 34]}, "second": {"300 K": [0.044, 0.43, 3.6, 16], "600 K": [0.035, 0.35, 3.1, 15], "900 K": [0.028, 0.28, 2.5, 14]}, "third": {"300 K": [0.014, 0.14, 0.91, 11], "600 K": [0.01, 0.1, 0.9, 10], "900 K": [0.0097, 0.097, 0.94, 9.6]}}, "fermi_level_below_the_valence_band_top_eV": {"300 K": [-0.06, 0.0, 0.1, 0.34], "600 K": [-0.2, -0.07, 0.07, 0.33], "900 K": [-0.36, -0.18, 0.02, 0.31]}, "conductivity_mass_in_electron_masses": {"300 K": [0.56, 0.57, 0.69, 1.3], "600 K": [0.7, 0.71, 0.79, 1.4], "900 K": [0.85, 0.86, 0.93, 1.5]}, "seebeck_mass_in_electron_masses": {"300 K": [0.64, 0.66, 0.76, 0.83], "600 K": [0.74, 0.74, 0.78, 0.84], "900 K": [0.79, 0.8, 0.82, 0.85]}, "highest_power_factor_over_relaxation_time_1e10_W_per_m_K2_s": {"300 K": 4.1, "600 K": 10, "900 K": 16}, "doping_at_that_power_factor_per_cm3": {"300 K": 6e+19, "600 K": 1e+20, "900 K": 2e+20}, "seebeck_coefficient_at_that_power_factor_microvolt_per_K": {"300 K": 124, "600 K": 148, "900 K": 159}, "gap_of_these_bands_eV": 2.61}, "ground_state": {"method": "r²SCAN+rVV10", "program": "dft", "energy_above_hull_meV_per_atom": 30, "magnetic_order": "none"}, "notes_on_the_results": {"notes": ["The bands are r²SCAN's, corrected by a fit to HSE06's own levels at 36 k-points. Near the edges the fit misses a point that is left out of it by about 2 meV, on average.", "The bands have a gap of 2.61 eV, against a gap of 2.22 eV in r²SCAN with spin–orbit coupling.", "Within 0.3 eV of their top, the valence bands have maxima at Γ (one valley) and at Γ (one valley, 0.20 eV lower).", "The sums count the calculated bands' states within 1.2 eV of the band edges, with BoltzTraP2's limit on the Fermi function's argument (fd._FD_XMAX) set to 60. For the second set, our script finds the mean squared velocity at each energy in bins of 0.005 meV, on up to eight randomly shifted k-meshes.", "BoltzTraP2 interpolated the bands from 1,326 k-points that symmetry leaves distinct, and misses further points near the edges by about 1 meV. The crystal's lattice planes lie up to 9.4 Å apart, so each k-point near a band edge was put on a line of 16 across the zone, at right angles to those planes. As a check, the sums were repeated with lines of half as many, and with a Fourier series that is smoother from one line to the next, each time with other random shifts. That changes the given tables of Seebeck coefficients and conductivities by 1% or less, with a coefficient's size taken as at least 86 μV/K and at most 500."]}, "run_times": {"this_property": ["r²SCAN single point, 2 runs (12 atoms): 15 s (24 k-points) and 35 s (120 k-points) on 4 vCPUs (AMD EPYC).", "r²SCAN single point with band energies (12 atoms, 24 k-points, bands at 64 k-points): 13 s on 16 vCPUs (AMD EPYC).", "r²SCAN single point with band energies (12 atoms, 24 k-points, bands at 32 k-points): 25 s on 4 vCPUs (AMD EPYC).", "r²SCAN+SOC single point with band energies, 7 runs (12 atoms, 24 k-points): from 15 s (bands at 9 k-points) to 58 s (bands at 66 k-points) on 16 vCPUs, summing to 3.8 min.", "Gaussian-process model of a hybrid's correction to the bands, 3 runs: 1 to 2 s each on 4 vCPUs (Intel Xeon), summing to 4 s.", "HSE06+SOC single point with band energies, 3 runs (12 atoms, 15 k-points, light settings): from 41 s to 70 s (both of those: bands at 9 k-points) on 32 vCPUs, summing to 2.9 min.", "r²SCAN+SOC single point with band energies, 10 runs (12 atoms, 24 k-points): from 40 s to 3.5 min (both of those: bands at 102 k-points) on 16 vCPUs (Intel Xeon), summing to 23 min.", "BoltzTraP2, band interpolation and Boltzmann transport, 3 runs (12 atoms, 10 bands): from 10 s (668 irreducible k-points) to 13 s (1,326 irreducible k-points) on 4 vCPUs (AMD EPYC), summing to 36 s.", "BoltzTraP2, band interpolation and search for valleys (12 atoms, 10 bands, 314 irreducible k-points): 3 s on 4 vCPUs (AMD EPYC).", "Together these used 8.9 vCPU-hours."]}}